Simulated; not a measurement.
{"formula": "ScMgCoPt", "space_group": "F-43m", "property": "orbital make-up of the electronic states", "method": {"name": "r²SCAN, with Löwdin's projections of the states", "program": "our DFT code", "known_error": "In our tests on 61 crystals, our DFT code and VASP agreed within 0.05 eV on a centre and 1 point on a share nine times in ten, but another choice of orbitals often changes a share by 10 to 60% of itself, and typically moves a centre by 0.1 eV, or by 0.3 for an early metal's d and 0.7 for a metal's p."}, "notes": ["Our DFT code projects the states on free atoms' orbitals, made orthogonal by Löwdin's method, and our own script averages over energy, so counts and shares are approximate.", "A shell's centre is the mean energy of the middle 80% of its filled states, over all its element's atoms, and its marks are the means around their 10% and 90% points. Its count includes its share of the bonds, so a formally empty shell has one too.", "Energies are from the Fermi level, and states are counted down to −12 eV, or −17 for Sc 3d. A shell may have gaps between its marks, so its centre is a mean and needn't be a level. Weight in a distant band can pull a mark far out, and the centre too.", "Densities of states are of both spins, and are converged to about 5%, except beside narrow peaks and in dips. Those at the Fermi level are averaged over about 0.1 eV, so beside a steep edge they take in its tail.", "The d shell of Sc is wide enough to take in part of the neighbours' states, so its weight in the filled states and at the Fermi level can be too high.", "These states are calculated without spin–orbit coupling, which would split Pt 5d.", "The remaining notes are on the crystal's structure and ground state.", "r²SCAN puts the magnetic metals Cr, Fe and Co too low in energy beside many of their compounds, so one that has been made can seem unstable, most of all where that element is among its competing phases.", "r²SCAN can give a metal moments that are too large, or that the real one lacks, and can choose the wrong order."], "caution": "Some of these results are doubtful; see the notes after them.", "values": {"filled_shells": {"Sc 3d": {"electrons_per_atom": 2.0, "centre_eV": -2.31, "lower_mark_eV": -4.6, "upper_mark_eV": -0.3}, "Co 3d": {"electrons_per_atom": 8.0, "centre_eV": -1.64, "lower_mark_eV": -3.2, "upper_mark_eV": -0.7}, "Pt 5d": {"electrons_per_atom": 9.1, "centre_eV": -3.65, "lower_mark_eV": -4.5, "upper_mark_eV": -2.4}}, "states_at_the_fermi_level_per_eV_per_atom": 0.35, "mean_states_per_eV_per_atom_in_ranges_from_the_fermi_level": {"−1.5 to 0 eV": 0.92, "−0.3 to 0 eV": 0.48, "0 to 0.3 eV": 0.32, "0 to 1.5 eV": 0.4}, "shares_at_the_fermi_level_percent": {"Sc 3d": 33, "Co 3d": 16, "Pt 5d": 5, "the rest": 46}, "states_at_the_fermi_level_per_eV_per_atom_of_its_element": {"Sc 3d": 0.47, "Co 3d": 0.23, "Pt 5d": 0.063}}, "structure": {"cell": {"a": 6.331}, "sites": [["Sc", "4a", 0, 0, 0], ["Mg", "4b", 0.5, 0.5, 0.5], ["Co", "4c", 0.25, 0.25, 0.25], ["Pt", "4d", 0.75, 0.75, 0.75]], "relaxed_in": "r²SCAN", "starting_structure": "a calculated one from the Alexandria database"}, "ground_state": {"method": "r²SCAN", "program": "our DFT code", "energy_above_hull_meV_per_atom": 73, "magnetic_order": "antiferromagnetic"}, "notes_on_the_results": {"notes": ["Within 1.5 eV of the Fermi level the density of states, per eV and atom and averaged over about 0.1 eV, is highest (2.43) at −1.00 eV. It stays above half of that from −1.18 to −0.88 eV. Within 1.5 eV of the Fermi level it is lowest (0.31) at +0.10 eV.", "The rest of the states lies in shells that aren't named, such as most elements' outer s, or in no orbital, as between the atoms. At the Fermi level it is so large that the named shells are a poor description. Most metals' empty p shells aren't projected on, so their neighbours' counts and shares take in part of that weight.", "The remaining notes are on the crystal's structure and ground state.", "In its magnetic order, a distortion strains the crystal by up to 1.3%, which is averaged out in the structure that is given."]}, "run_times": {"this_property": ["Our DFT code, r²SCAN single point with density of states (16 atoms, 6×6×6 k-mesh, 12×12×12 k-mesh for the density of states, spin-polarised): 2.0 min on 16 vCPUs (Intel Xeon)."]}}